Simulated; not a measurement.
{"formula": "CsMg4Sb3", "space_group": "P4/mmm", "property": "refractive index and optical absorption", "method": {"name": "r²SCAN+rVV10 by independent particles, moved to HSE06's gap, without excitons, local fields, phonons or spin–orbit coupling", "program": "dft", "known_error": "In our tests on 54 crystals with direct gaps over 1.2 eV, it missed the refractive index measured below the gap by 3% on average, while Abbe numbers were about a quarter too high, and absorption near the edge was often only half the measured."}, "notes": ["If p, d or f levels of Sb form a band edge, spin–orbit coupling mixes them, which can brighten a weak or forbidden transition, though not one that parity forbids.", "The onsets share the error of HSE06's gap. In our tests on 150 semiconductors to which it gave 1 to 4 eV, HSE06 missed the measured gap by 0.3 eV on average, and was up to about 1 eV too narrow in ionic ones.", "The remaining notes are on the crystal's structure and ground state.", "The gap in r²SCAN+rVV10 is typically 20 to 30% too narrow, by our tests.", "With spin–orbit coupling a gap in r²SCAN+rVV10 is usually too narrow, so it needn't be nearer the real one than the gap without."], "caution": "Some of these results are doubtful; see the notes after them.", "structure": {"cell": {"a": 4.715, "c": 11.394}, "sites": [["Cs", "1a", 0, 0, 0], ["Mg", "4i", 0, 0.5, 0.3404], ["Sb", "1b", 0, 0, 0.5], ["Sb", "2h", 0.5, 0.5, 0.206]], "relaxed_in": "r²SCAN+rVV10", "starting_structure": "a calculated one, made by putting other elements into a structure from the Materials Project or the Crystallography Open Database and relaxing it with the learned potential PET-OMat"}, "values": {"refractive_index_at_long_wavelengths": 2.86, "electronic_permittivity": 8.2, "refractive_index_at_589_nm": 3.32, "refractive_index_at_589_nm_by_polarisation": {"across c": 3.31, "along c": 3.34}, "birefringence_at_long_wavelengths": 0.001, "birefringence_at_589_nm": 0.026, "abbe_number": null, "onset_of_direct_absorption_at_1_per_μm_eV": 2.48, "onset_above_band_gap_eV": 1.05, "onset_of_direct_absorption_at_10_per_μm_eV": 2.96, "direct_absorption_at_589_nm_per_μm": 0.52, "efficiency_of_an_ideal_solar_cell_0.5_μm_thick_by_direct_absorption_percent": 13.7}, "ground_state": {"method": "r²SCAN+rVV10", "program": "dft", "energy_above_hull_meV_per_atom": 0, "magnetic_order": "none"}, "notes_on_the_results": {"notes": ["Every transition is moved up by 0.18 eV, which makes the least direct gap 1.57 eV, as in HSE06. The band gap in HSE06 is 1.43 eV, and without phonons nothing is absorbed between the two.", "The transition across r²SCAN+rVV10's least direct gap, at Γ, is weak: its Kane energy 2|p|²/m is 0.08 eV, as a mean over polarisations (0.00 across c and 0.25 along c). The first transition at that point whose mean Kane energy is 1 eV or more lies 0.92 eV higher.", "Direct absorption that is under 1 per μm, but can still matter in a thick piece, begins at the least direct gap of 1.57 eV.", "The polarisations' onsets lie close together: their spread, from where one reaches 1 per μm to where all do, is 0.02 eV.", "Up to 9 eV, the mean ε₂, smoothed by 0.1 eV, has a peak of 24 at 3.7 eV.", "Light of 589 nm lies above the direct gap, so the index there is the real part of a complex one, which we haven't tested and which can change fast with the wavelength. The mean index rises by 0.5481 from 656 to 486 nm, for an Abbe number of 4.2, which doesn't count, since the crystal absorbs at or near those wavelengths.", "Sunlight (AM1.5G) offers 31.7 mA/cm² above the band gap of 1.43 eV, of which a film 500 nm thick on a mirror, with no reflection at its front, absorbs 13.4 by direct transitions. With only the radiative loss of a perfect absorber with that gap, a film's efficiency would be 13.7%.", "Spin–orbit coupling, which is left out, narrows the least direct gap by 0.20 eV, and may move the onsets by as much. The absorption at 589 nm could then be much stronger."]}, "run_times": {"this_property": ["HSE06 single point with band energies (8 atoms, 64 k-points, bands at 1 k-point): 18 s on 16 vCPUs (Intel Xeon).", "r²SCAN+rVV10 single point with independent-particle optics (8 atoms, 72 k-points, 92 bands, k·p interpolation between the k-points): 97 s on 4 vCPUs (Intel Xeon).", "r²SCAN+rVV10 single point with independent-particle optics (8 atoms, 72 k-points, 1 k-point for the optics, 14 empty bands): 38 s on 4 vCPUs (Intel Xeon).", "Together these used 14 vCPU-minutes."]}}